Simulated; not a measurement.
{"formula": "ScCuGe", "space_group": "Pnma", "property": "band gap", "method": {"name": "HSE06, without phonons or spin–orbit coupling", "program": "dft", "known_error": "In our tests HSE06 closed several narrow gaps, of up to 0.3 eV, and an optical one of 0.75 eV. A zero can also be false where the real crystal has a lower symmetry."}, "caution": "The crystal's structure or ground state is in some doubt; see the notes after the results.", "values": {"band_gap_eV": 0.0}, "structure": {"cell": {"a": 6.634, "b": 3.988, "c": 7.354}, "sites": [["Sc", "4c", 0.0141, 0.25, 0.1943], ["Cu", "4c", 0.1471, 0.25, 0.5633], ["Ge", "4c", 0.2626, 0.25, 0.8875]], "relaxed_in": "r²SCAN", "starting_structure": "a calculated one from the Open Quantum Materials Database"}, "ground_state": {"method": "r²SCAN", "program": "dft", "energy_above_hull_meV_per_atom": 14, "band_gap_eV": 0.0, "magnetic_order": "none"}, "notes_on_the_results": {"notes": ["The valence and conduction bands overlap, by at least 0.29 eV.", "The remaining notes are on the crystal's structure and ground state.", "The crystal lies 14 meV per atom above another structure of this formula, one built by analogy with a form of ScAuGe, in space group P6_3mc.", "Another structure of this formula, one from the Materials Project in space group P-62m, lies 13 meV per atom below the crystal."]}, "run_times": {"this_property": ["HSE06 single point with band energies (12 atoms, 108 k-points, bands at 11 k-points): 70 s on 16 vCPUs (Intel Xeon)."]}}